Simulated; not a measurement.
{"material": "amorphous Ge₂₆Te₃₉Se₃₅", "family": "selector and phase-change alloys", "design": {"base": "Ge", "second": "Se", "second_percent": 35, "third": "Te", "third_percent": 39, "fourth": null, "fourth_percent": 0}, "nominal_atomic_percent": {"Ge": 26.0, "Se": 35.0, "Te": 39.0}, "method": "One cell of this glass, which learned potentials quenched from the melt and DFT then relaxed. One cell's values scatter about the glass's. The melts were cooled under a load, which was chosen to bring six trial glasses near their measured densities. So fast a quench leaves more disorder than a real glass has, and the composition may really crystallise or unmix. VASP then calculated the cells in r²SCAN+rVV10 at one k-point, without spin. A cell counts as relaxed if no force is over 0.15 eV/Å. A learned potential proposes how the ions follow a strain or a field, and directions in which it slides are pinned. That can leave one cell's modulus a fifth too high. The moduli are Voigt's averages, an upper bound. Neighbours are counted within 0.4 Å of the sum of their covalent radii but not across four-membered rings, and their means are over the atoms. The mean bond length averages each kind of bond's median. The formation energy is from the elements' crystals and molecules, whose runs had their own cutoff and k-meshes, with no correction. The electrons' responses are plain r²SCAN's. The spectrum is of independent electrons on a finer mesh, with the empty bands raised by HSE06's shift. Tauc's line is fitted where α is 100,000 to 400,000 per cm. The index is at 1550 nm, from that spectrum alone. The index leaves out the defects' absorption, below the Tauc gap or under 0.25 eV in r²SCAN. A nearly gapless cell's index can be a fifth from the others'.", "check_against_measurements": {"summary": "Against measurements on chalcogenide films and glasses, this method's mean error, and its root-mean-square error in a change, were: density 3% low and 4% (32 cases, and 1 with no value); Young's modulus 14% low and 20% (32 cases); index 7% high and 11% (18 cases); dielectric constant κ 4% high and 24% (8 cases, and 2 with no value); Tauc gap 22% low and 29% (27 cases). Over amorphous materials of all sorts, they were 1% high and 2% for 50 bond lengths, and 1% high and 13% for 53 coordination numbers. Between like materials the Tauc gap did no better than predicting no change. There were too few cases to judge dielectric constant κ. No formation energy or thermal conductivity was compared.", "properties": {"density": {"bar": "met", "least_change_taken_as_resolved": "10%"}, "Young's modulus": {"bar": "missed, with an error in a change of 20%, against a bar of 13% and 44% for predicting no change", "least_change_taken_as_resolved": "22%"}, "refractive index": {"bar": "missed, with an error in a change of 11%, against a bar of 3.5% and 22% for predicting no change", "least_change_taken_as_resolved": "13%"}, "mean bond length": {"bar": "missed, with an error in a change of 2.7% among films, against a bar of 2% and 22% for predicting no change", "least_change_taken_as_resolved": "4%"}, "mean coordination number": {"bar": "missed, with an error in a change of 13% (15% among films), against a bar of 10% and 69% for predicting no change", "least_change_taken_as_resolved": "17%"}}, "failed": {"Tauc gap, between like materials": "an error in a change of 29%, against a bar of 9% and 24% for predicting no change"}}, "atoms_in_the_cell": {"Ge": 26, "Se": 35, "Te": 39}, "density_g_per_cm3": 4.885, "youngs_modulus_gpa": 17.644, "mean_coordination": 2.56, "mean_bond_length_angstrom": 2.533, "formation_energy_ev_per_atom": -0.063, "refractive_index": 3.288, "tauc_gap_ev": 1.01, "bulk_modulus_gpa": 14.391, "shear_modulus_gpa": 6.809, "hse06_gap_between_levels_at_gamma_ev": 0.321, "failures": ["It gave no response to a field. Its gap in r²SCAN is under 0.25 eV, which is too narrow for a finite field."], "structure_from_the_learned_potential": {"cubic_cell_side_angstrom": 14.807, "positions_angstrom": {"Ge": [[13.663, 9.951, 3.996], [1.985, 5.365, 14.022], [1.797, 5.911, 10.192], [5.225, 12.749, 8.201], [4.554, 0.59, 12.006], [8.527, 4.337, 0.264], [7.404, 1.927, 2.926], [6.095, 12.112, 11.554], [1.909, 1.685, 4.005], [10.828, 7.743, 11.143], [4.182, 11.313, 4.722], [2.928, 2.624, 13.341], [13.542, 7.012, 8.877], [1.517, 5.015, 2.972], [13.295, 2.603, 4.14], [7.043, 0.519, 9.566], [4.144, 10.704, 13.976], [5.373, 14.767, 4.796], [11.001, 11.591, 5.892], [14.532, 7.248, 5.159], [5.92, 7.904, 5.29], [11.166, 7.701, 0.497], [9.642, 8.523, 7.043], [4.501, 8.953, 2.24], [13.561, 11.554, 13.224], [1.245, 10.682, 1.474]], "Se": [[12.239, 8.901, 9.553], [0.812, 0.651, 2.161], [1.823, 6.154, 5.033], [9.458, 10.96, 7.533], [6.625, 3.679, 1.513], [6.377, 5.967, 6.613], [1.128, 6.779, 12.316], [2.794, 1.901, 11.094], [12.083, 7.226, 13.081], [4.073, 0.819, 14.327], [1.883, 6.616, 1.218], [6.158, 12.757, 5.802], [4.415, 8.498, 14.738], [4.18, 4.629, 13.559], [5.79, 10.781, 2.817], [4.058, 13.258, 11.212], [11.303, 9.848, 4.316], [14.589, 11.89, 2.951], [0.373, 2.533, 5.622], [2.755, 12.199, 0.425], [3.017, 14.785, 5.227], [8.06, 8.935, 4.956], [4.431, 9.355, 6.33], [13.744, 7.814, 2.964], [5.058, 0.429, 8.315], [0.055, 9.484, 5.997], [6.618, 1.67, 11.62], [5.164, 6.93, 3.251], [6.253, 11.846, 13.91], [0.867, 3.279, 14.264], [3.26, 10.145, 11.797], [2.309, 9.338, 3.118], [1.002, 7.75, 8.881], [3.254, 3.375, 3.012], [5.341, 9.985, 10.704]], "Te": [[10.969, 11.411, 13.307], [11.636, 14.175, 9.28], [12.722, 6.089, 6.567], [12.09, 2.919, 14.005], [10.3, 13.775, 4.599], [13.871, 4.41, 2.372], [6.146, 14.522, 2.316], [7.787, 7.701, 8.986], [2.621, 11.95, 7.812], [13.295, 0.167, 3.143], [11.052, 10.852, 1.219], [10.64, 5.14, 1.534], [8.146, 13.014, 10.269], [14.245, 11.417, 10.707], [0.713, 13.89, 10.962], [9.188, 14.792, 0.273], [3.343, 3.919, 7.752], [13.158, 0.814, 12.486], [8.585, 8.343, 0.336], [4.313, 5.602, 9.687], [14.401, 13.841, 14.223], [13.012, 5.028, 10.508], [8.662, 1.908, 8.085], [13.393, 12.22, 6.807], [12.367, 0.004, 6.677], [8.732, 5.18, 5.689], [1.256, 14.268, 8.27], [8.976, 6.923, 3.384], [10.993, 2.949, 5.23], [9.968, 1.613, 2.49], [8.966, 12.514, 2.231], [10.719, 1.863, 9.926], [10.284, 5.579, 9.752], [14.591, 9.458, 14.483], [0.73, 3.839, 8.968], [7.627, 6.268, 13.599], [9.419, 2.484, 13.375], [8.688, 9.174, 11.2], [6.532, 2.224, 5.384]]}}, "structure_relaxed_by_dft": {"cubic_cell_side_angstrom": 14.847, "positions_angstrom": {"Ge": [[13.745, 9.971, 4.054], [1.985, 5.404, 14.02], [1.746, 5.855, 10.136], [5.198, 12.91, 8.153], [4.54, 0.594, 12.016], [8.541, 4.377, 0.226], [7.402, 1.978, 2.916], [6.058, 12.132, 11.563], [1.931, 1.669, 3.978], [10.864, 7.785, 11.118], [4.125, 11.284, 4.735], [2.888, 2.631, 13.342], [13.559, 7.083, 8.883], [1.536, 4.985, 2.925], [13.34, 2.565, 4.188], [7.01, 0.587, 9.548], [4.176, 10.747, 14.083], [5.392, 0.014, 4.786], [11.007, 11.672, 5.929], [14.589, 7.201, 5.169], [5.987, 7.916, 5.331], [11.209, 7.749, 0.469], [9.643, 8.558, 7.063], [4.584, 8.957, 2.276], [13.702, 11.588, 13.323], [1.306, 10.674, 1.538]], "Se": [[12.238, 8.98, 9.506], [0.804, 0.7, 2.124], [1.837, 6.084, 5.009], [9.427, 11.009, 7.53], [6.642, 3.739, 1.492], [6.461, 5.957, 6.62], [1.196, 6.811, 12.265], [2.746, 1.867, 11.101], [12.144, 7.375, 13.055], [4.056, 0.836, 14.342], [1.913, 6.631, 1.193], [6.144, 12.826, 5.799], [4.571, 8.534, 14.805], [4.164, 4.626, 13.527], [5.805, 10.831, 2.88], [4.044, 13.319, 11.175], [11.382, 9.879, 4.388], [14.731, 11.903, 3.025], [0.418, 2.486, 5.627], [2.803, 12.234, 0.529], [3.037, 14.831, 5.227], [8.085, 8.99, 4.961], [4.475, 9.354, 6.372], [13.773, 7.831, 2.999], [4.992, 0.518, 8.299], [0.095, 9.433, 6.046], [6.601, 1.698, 11.641], [5.239, 6.934, 3.293], [6.248, 11.958, 13.94], [0.826, 3.332, 14.234], [3.215, 10.231, 11.929], [2.373, 9.295, 3.15], [0.994, 7.79, 8.904], [3.299, 3.358, 3.007], [5.277, 9.969, 10.82]], "Te": [[11.101, 11.492, 13.412], [11.472, 14.209, 9.345], [12.716, 6.106, 6.584], [12.086, 2.88, 14.035], [10.391, 13.903, 4.635], [13.913, 4.388, 2.416], [6.168, 14.577, 2.33], [7.782, 7.717, 9.024], [2.64, 12.003, 7.836], [13.345, 0.157, 3.155], [11.06, 10.833, 1.269], [10.636, 5.18, 1.529], [8.096, 13.077, 10.248], [14.186, 11.441, 10.751], [0.652, 13.918, 10.976], [9.234, 14.778, 0.355], [3.2, 3.675, 7.664], [13.204, 0.817, 12.504], [8.64, 8.433, 0.273], [4.229, 5.321, 9.589], [14.605, 13.939, 14.188], [13.059, 5.094, 10.545], [8.631, 1.998, 8.088], [13.405, 12.152, 6.902], [12.556, 14.8, 6.863], [8.89, 5.278, 5.749], [1.328, 14.339, 8.308], [9.034, 6.922, 3.404], [11.066, 2.889, 5.328], [9.969, 1.606, 2.518], [9.079, 12.539, 2.396], [10.627, 1.867, 10.012], [10.299, 5.631, 9.683], [14.731, 9.468, 14.561], [0.52, 3.834, 8.946], [7.753, 6.305, 13.544], [9.408, 2.404, 13.455], [8.701, 9.189, 11.242], [6.496, 2.291, 5.377]]}}, "run_times": ["melt and quench on a learned NEP in LAMMPS, and an anneal on PET-MAD-S 1.6, 6 runs (100 atoms): 1,046 to 1,864 s each on 4 vCPUs (AMD EPYC).", "r²SCAN+rVV10 relaxation in VASP, 6 runs (100 atoms): 862 to 1,329 s each on 16 vCPUs (AMD EPYC, Intel Xeon).", "r²SCAN response to a field in VASP, with no result, 3 runs: 167 to 11,402 s each on 16 vCPUs (AMD EPYC, Intel Xeon).", "r²SCAN+rVV10 elastic constants in VASP, 6 runs (100 atoms): 848 to 1,336 s each on 16 vCPUs (AMD EPYC, Intel Xeon).", "HSE06 levels in VASP, 4 runs (100 atoms): 193 to 292 s each on 16 vCPUs (AMD EPYC, Intel Xeon).", "r²SCAN optical spectrum in VASP, 4 runs (100 atoms): 697 to 1,085 s each on 16 vCPUs (AMD EPYC, Intel Xeon).", "r²SCAN response to a field in VASP (100 atoms): 1,621 s on 16 vCPUs (Intel Xeon).", "r²SCAN+rVV10 force constants in VASP (100 atoms): 823 s on 16 vCPUs (Intel Xeon)."]}